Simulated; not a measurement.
{"formula": "Sr2In3Al", "space_group": "Cm", "property": "relaxed structure and formation energy", "method": {"name": "r²SCAN", "program": "dft", "known_error": "On alloys and other crystals with few anions or none in our tests, it missed measured formation enthalpies by 0.05 eV per atom and volumes by 1.5% on average. Its competing phases and elements may have used any of our builds. Put on one zero, their energies agreed within 0.13 meV per atom in nine of ten, but about one magnetic run in fifty ended in another state."}, "notes": ["A learned potential took the relaxation's first steps, and DFT finished it. No distortion of lower symmetry was looked for, except any that an order of spins or orbitals brings, so the crystal may be unstable against one.", "The hull is built from a list of measured and predicted phases of these elements, in the same method. Most of those were relaxed by a learned potential and then loosely by DFT, which in a few left the potential's cell as it was.", "The states at the Fermi level are averaged over about 0.1 eV.", "A label such as Sr1 counts that element's sites, in the structure's order.", "The formation energy is relative to fcc Sr (ferromagnetic in r²SCAN, unlike the real metal; the moments lower that metal by about 8 meV per Sr atom), tetragonal In and fcc Al."], "structure": {"cell": {"a": 11.653, "b": 5.027, "c": 8.132, "beta": 133.9}, "sites": [["Sr", "2a", 0, 0, 0], ["Sr", "2a", 0.0887, 0, 0.5905], ["In", "2a", 0.3757, 0, 0.5647], ["In", "2a", 0.3933, 0, 0.1974], ["In", "2a", 0.706, 0, 0.0261], ["Al", "2a", 0.7081, 0, 0.3912]], "relaxed_in": "r²SCAN", "before_relaxation": {"source": "a calculated one from the Alexandria database", "space_group": "Cm", "cell": {"a": 11.757, "b": 5.022, "c": 8.122, "beta": 133.44}, "sites": [["Sr", "2a", 0, 0, 0], ["Sr", "2a", 0.0907, 0, 0.5926], ["In", "2a", 0.3757, 0, 0.5666], ["In", "2a", 0.3951, 0, 0.1953], ["In", "2a", 0.7071, 0, 0.026], ["Al", "2a", 0.7097, 0, 0.3957]]}}, "values": {"formation_energy_eV_per_atom": -0.52, "energy_above_hull_meV_per_atom": 21, "cohesive_energy_eV_per_atom": 2.92, "band_gap_eV": 0.0, "states_at_fermi_level_per_eV_per_atom": 0.26, "unenhanced_sommerfeld_coefficient_mJ_per_K2_per_mol_of_atoms": 0.61, "density_g_per_cm3": 5.29, "volume_Å3_per_atom": 28.61, "magnetic_order": "none", "dimensions_of_bonding": 3, "is_polar": true, "nearest_neighbours_Å": {"In–Al": 2.81, "Sr–In": 3.38}, "neighbours": {"Sr1": "9 In at 3.38 to 3.72 Å, 3 Al (2 at 3.41 and 1 at 3.57 Å) and 4 Sr (1 at 4.11, 1 at 4.15 and 2 at 4.27 Å)", "Sr2": "9 In at 3.41 to 3.74 Å, 3 Al (1 at 3.51 and 2 at 3.74 Å) and 4 Sr (1 at 4.11, 1 at 4.15 and 2 at 4.27 Å)", "In1": "2 Al at 2.88 Å, 2 In at 2.98 and 3.13 Å and 6 Sr at 3.44 to 3.72 Å", "In2": "1 Al at 2.81 Å, 3 In (2 at 2.97 and 1 at 3.13 Å) and 6 Sr at 3.41 to 3.66 Å", "In3": "1 Al at 2.95 Å, 3 In (2 at 2.97 and 1 at 2.98 Å) and 6 Sr at 3.38 to 3.74 Å", "Al": "4 In (1 at 2.81, 2 at 2.88 and 1 at 2.95 Å) and 6 Sr at 3.41 to 3.74 Å"}, "lowest_mixture_of_other_formulas": [{"formula": "SrIn2", "space_group": "P6_3/mmc", "share_of_atoms": 0.75, "formation_energy_eV_per_atom": -0.621, "structure_is_from": "the Materials Project"}, {"formula": "SrAl2", "space_group": "Imma", "share_of_atoms": 0.25, "formation_energy_eV_per_atom": -0.3, "structure_is_from": "the Materials Project"}], "energy_above_that_mixture_meV_per_atom": 21}, "notes_on_the_results": {"notes": ["Another structure of this formula, one from the Materials Project in space group P3m1, lies 5 meV per atom below the crystal. That structure has a formation energy of −0.525 eV per atom and 28.7 Å³ per atom, and is listed with 6 atoms in its primitive cell. On its own mesh of k-points, that structure's gap is zero in r²SCAN.", "No moments survive from a start with parallel spins.", "Its electrons could fill whole bands, but these overlap the next by at least 0.97 eV."]}, "run_times": {"relaxation_and_ground_state": ["The learned potential PET-MAD, first guess at the structure, which DFT may not use (6 atoms): 15 s on 4 vCPUs (Intel Xeon).", "r²SCAN single point, 4 runs (6 atoms): from 10 s (180 k-points, light settings) to 27 s (540 k-points) on 4 vCPUs (AMD EPYC), summing to 71 s.", "r²SCAN relaxation, 2 runs (6 atoms, 5 steps): 14 s (256 k-points) and 16 s (540 k-points) on 16 vCPUs.", "r²SCAN single point with band energies (6 atoms, 256 k-points, bands at 362 k-points): 11 s on 16 vCPUs (AMD EPYC).", "Together these used 17 vCPU-minutes."]}}